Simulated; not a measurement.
{"series": "Cu in place of Ga at the dislocations of GaP", "what_changes": "the dislocation", "about": "These values are gathered from the members' own records, and the series may have further members that aren't given here. A pair of members is compared in the methods that have both. The methods disagree on it if two put it in opposite orders, each by more than any stated margin, and it's otherwise too close to tell if one is within that margin. Signs are counted likewise. A percentage is null where the mean size is within the margin. Agreement between methods doesn't show that they're right.", "quantities": [{"quantity": "the binding energy at the best place found, with the Fermi level at mid-gap unless a note says otherwise, in eV (positive for attraction)", "methods_and_checks": ["Plane-wave PAW DFT, on periodic arrays of dislocations 1 to 4 nm apart. r²SCAN relaxed the structures, and the other methods are single points. This kind of calculation missed its small check against measurements. In Si, r²SCAN binds neutral O 44% and neutral B 90% more strongly than measured, and neutral Au 53% more weakly, though measurements average over sites. A weaker check of sites, mostly against images of nitride alloys, passed with 9 of 10: in eight cases in GaN, AlN and diamond (four from one experiment) r²SCAN puts the solute on the observed side of the core, as its size alone would, and in GaN it picks the dislocation that gathers more Al, but not the one that gathers more Mg. Binding energies in other hosts, and the charge levels, are unchecked."], "members": [{"member": "90° Shockley partial (Ga core; double period)", "note": "Its charge is 0 at the core and −2 in the perfect crystal.", "r²SCAN": 0.53, "HSE06": 0.81, "dielectric-dependent r²SCAN hybrid": 0.66}, {"member": "90° Shockley partial (P core; double period)", "note": "Its charge is −2 at the core and −2 in the perfect crystal. In r²SCAN the clean cell would itself take up charge at that Fermi level, so the neutral line isn't the true reference there. Its record lists other doubts."}, {"member": "30° Shockley partial (Ga core)", "note": "Its charge is 0 at the core and −2 in the perfect crystal.", "r²SCAN": 0.63, "HSE06": 0.95, "dielectric-dependent r²SCAN hybrid": 0.81}, {"member": "30° Shockley partial (P core)", "note": "Its charge is −2 at the core and −2 in the perfect crystal. Its record lists doubts.", "r²SCAN": 0.7}, {"member": "perfect 60° dislocation (Ga core)", "note": "Its charge is −2 at the core and −2 in the perfect crystal. Its record lists doubts.", "r²SCAN": 0.85, "HSE06": 0.97, "dielectric-dependent r²SCAN hybrid": 0.9}, {"member": "perfect 60° dislocation (P core)", "note": "Its charge is 0 at the core and −2 in the perfect crystal.", "r²SCAN": 0.64, "HSE06": 0.98, "dielectric-dependent r²SCAN hybrid": 0.81}, {"member": "Lomer edge dislocation (P core)", "note": "Its charge is −2 at the core and −2 in the perfect crystal. Its record lists doubts."}, {"member": "perfect screw dislocation (glide set)", "note": "Its charge is 0 at the core and −2 in the perfect crystal.", "r²SCAN": 0.43, "HSE06": 0.77, "dielectric-dependent r²SCAN hybrid": 0.62}]}]}